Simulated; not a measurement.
{"formula": "CoScO3", "space_group": "Pnma", "property": "orbital make-up of the electronic states", "method": {"name": "r²SCAN+U (U = 2.3 eV on Co), with Löwdin's projections of the states", "program": "our DFT code", "known_error": "In our tests on eleven compounds of Cr to Ni, VASP's U, which acts on other orbitals than our DFT code's, gave the d states 1 to 9 points more of the valence edge, in one made the lowest empty state another band's, and moved the d states' centre up by up to 0.4 eV and the anion's p down by up to 0.6 in the five where those were compared, while another choice of orbitals often changes a share by 10 to 60% of itself."}, "notes": ["Our DFT code projects the states on free atoms' orbitals, made orthogonal by Löwdin's method, and our own script averages over energy, so counts and shares are approximate.", "A shell's centre is the mean energy of the middle 80% of its filled states, over all its element's atoms, and its marks are the means around their 10% and 90% points. Its count includes its share of the bonds, so a formally empty shell has one too.", "What a shell has below the lowest energy that is counted, as in the 2s bands of N, O and F, is left out, so its count can be short.", "Energies are from the valence-band top, and states are counted down to −12 eV. A shell may have gaps between its marks, so its centre is a mean and needn't be a level. Weight in a distant band can pull a mark far out, and the centre too.", "The U lowers the filled states of the shell that it acts on and raises the empty ones, so these figures depend on its size.", "The shares of the highest filled and the lowest empty state are means over any states that are degenerate with them. Those within 0.3 eV can differ, since a flatter band nearby can outweigh that state.", "The rest of the states lies in shells that aren't named, such as most elements' outer s, or in no orbital, as between the atoms. Most metals' empty p shells aren't projected on, so their neighbours' counts and shares take in part of that weight.", "The d shell of Sc is wide enough to take in part of the neighbours' states, so its weight in the filled states can be too high.", "The remaining notes are on the crystal's structure and ground state.", "In a compound of low-spin Fe, Co or Ni without moments, the gap in r²SCAN+U can be too wide as well as too narrow."], "structure": {"cell": {"a": 5.27, "b": 7.155, "c": 4.912}, "sites": [["Co", "4a", 0, 0, 0], ["Sc", "4c", 0.0795, 0.25, 0.4725], ["O", "4c", 0.451, 0.25, 0.6292], ["O", "8d", 0.1924, 0.5641, 0.6846]], "relaxed_in": "r²SCAN+U (U = 2.3 eV on Co)", "starting_structure": "a calculated one from the Materials Project"}, "values": {"filled_shells": {"Co 3d": {"electrons_per_atom": 7.2, "centre_eV": -2.31, "lower_mark_eV": -5.0, "upper_mark_eV": -0.4}, "Sc 3d": {"electrons_per_atom": 1.2, "centre_eV": -3.24, "lower_mark_eV": -5.6, "upper_mark_eV": -0.9}, "O 2p": {"electrons_per_atom": 5.0, "centre_eV": -3.05, "lower_mark_eV": -5.5, "upper_mark_eV": -0.7}}, "shares_within_0.3_eV_of_the_valence_band_top_percent": {"O 2p": 55, "Co 3d": 42, "Sc 3d": 2, "the rest": 1}, "shares_within_0.3_eV_of_the_conduction_band_bottom_percent": {"Co 3d": 76, "O 2p": 16, "Sc 3d": 2, "the rest": 6}, "shares_of_the_highest_filled_state_percent": {"O 2p": 50, "Co 3d": 45, "Sc 3d": 3, "the rest": 1}, "shares_of_the_lowest_empty_state_percent": {"Co 3d": 78, "O 2p": 11, "Sc 3d": 5, "the rest": 5}}, "ground_state": {"method": "r²SCAN+U", "program": "our DFT code", "energy_above_hull_meV_per_atom": 46, "magnetic_order": "none"}, "run_times": {"this_property": ["Our DFT code, r²SCAN+U single point with density of states (20 atoms, 100 k-points, 968-point k-mesh for the density of states): 47 s on 16 vCPUs (Intel Xeon)."]}}